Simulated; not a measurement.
{"formula": "Sr2Ca(BO3)2", "space_group": "R-3m", "property": "doping limits", "method": {"name": "r²SCAN supercells of the charged native defects, at one k-point, corrected for their size, and set against HSE06's band edges", "program": "VASP 6.6.1, with our DFT code for the band edges and the permittivity, and pydefect 0.10.1 for the correction", "known_error": "Where two crystals' limits differed by 0.75 eV or more, the one with the lower value had reached the higher measured carrier density in 26 of 26 p-type pairs, mostly against three oxides, and 36 of 47 n-type ones, and in wide gaps the limits can be too hopeful by 0.7 eV or more."}, "notes": ["A limit is the Fermi level at which the first of these native defects costs nothing, and says nothing of whether a dopant dissolves or is shallow.", "The remaining notes are on the crystal's structure and ground state.", "The gap in r²SCAN is typically 20 to 30% too narrow, by our tests."], "caution": "Some of these results are doubtful; see the notes after them.", "values": {"host_band_gap_eV": 5.22, "p_type_limit_above_valence_band_eV": null, "n_type_limit_below_conduction_band_eV": null, "growth_for_these_limits": "the best for each doping"}, "structure": {"cell": {"a": 5.293, "c": 17.506}, "sites": [["Sr", "6c", 0, 0, 0.2103], ["Ca", "3a", 0, 0, 0], ["B", "6c", 0, 0, 0.4224], ["O", "18h", 0.1504, 0.8496, 0.5773]], "relaxed_in": "r²SCAN", "starting_structure": "a calculated one from the Open Quantum Materials Database"}, "ground_state": {"method": "r²SCAN", "program": "our DFT code", "energy_above_hull_meV_per_atom": 30, "magnetic_order": "none"}, "notes_on_the_results": {"notes": ["The perfect crystal gains by a distortion that a defect or a carrier set off in another calculation, so it is probably unstable at 0 K, and these numbers are for the undistorted form.", "The limits are from vacancies of Sr, Ca, B and O; the vacancy of a whole BO₃ ion; interstitial Sr, Ca, B and O; the antisites O on Sr, O on Ca, O on B, Sr on O, Ca on O and B on O. Net charges are in brackets, with any spin. With its electrons paired, each is taken at its usual charges, or, if it has none, at growing charges of both signs, up to one that is too great for it, and beyond 4 only as far as its ions' full charges lead. Unpaired electrons are tried where one of those states has a level for them. A listed state needn't be the defect's stable one anywhere in the gap, and at a high charge may include carriers that the host traps beside it. No molecular ion was calculated as an interstitial. The supercell has 66 atoms, and its images lie 10.0 Å apart. There, at one mean-value k-point, away from Γ, VASP relaxed 57 defect structures with PBEsol, and then, with r²SCAN, each defect's best at each charge that it held. A relaxation stops, often at its first step in the second functional, once it is predicted to gain under 4 meV more in the first or 8 meV in the second, and that gain is counted. One that runs out of steps may have up to 50 meV left. The size correction (after Kumagai and Oba) uses a static permittivity of 8.8 to 12.8 by axis.", "Aligned by the mean electrostatic potential, HSE06's valence-band top lies 0.80 eV below r²SCAN's, and its conduction-band bottom 0.25 eV above r²SCAN's, whose gap is 4.17 eV with the supercell's settings. HSE06 can make a gap this wide too narrow, and both limits too hopeful. In our tests the limits were up to 0.7 eV too hopeful in main-group oxides and nitrides, and the gaps fell shortest in salts, while those of titanates and a tantalate were about right. The chemical potentials are bounded by the crystal's competing phases, calculated in our DFT code with r²SCAN at 0 K, and by O₂ at 1000 K and 1 bar, with free energies from CODATA and the NIST-JANAF tables. Any lower form of its own formula is ignored. These energies put the crystal 30 meV per atom above its competing phases of other formulas, so it is taken as level with them, which narrows the chemical potentials' range or fixes them.", "p-type limit: not settled, since the whole cell rearranged around interstitial Sr (2+), interstitial Ca (2+), interstitial B (3+), Sr on O (4+) and Ca on O (4+), which might pin first. The structures that did settle put it at 0.24 eV or more, counted from the valence-band top into the gap. With the Fermi level at that value, the BO₃ vacancy (3+) costs nothing. This is with chemical potentials, counted from the elements at 0 K, of −5.66 eV for Sr, −5.84 eV for Ca, −5.24 eV for B and −1.10 eV for O, in equilibrium with O₂ gas at 1000 K and 1 bar, solid Ca₃(BO₃)₂ from the Materials Project, solid Sr₃(BO₃)₂ from the Materials Project and solid SrCaB₂O₅ (structure by analogy). The limit depends on how stable solid SrCaB₂O₅ really is, for which only a predicted structure was used.", "In that growth, with the Fermi level at the valence-band top, the formation energies, in the order in which the donors would pin it, are −0.72 eV for the BO₃ vacancy (3+), −0.32 eV for the O vacancy (2+), 1.60 eV for the BO₃ vacancy (2+, spin 1/2), 2.35 eV for the O vacancy (+, spin 1/2) and 4.13 eV for O on B (+). For Sr on O (2+), Ca on O (2+), B on O (+), B on O (3+) and B on O (5+) there is only a rough estimate from PBEsol, by which each would pin the Fermi level later. Around the BO₃ vacancy (3+), its nearest B (at first 2.71 Å away) moves about 0.45 Å inwards, and its 3 nearest Sr (at first 3.11 Å away) move about 0.3 Å outwards, counted from where the ion's middle was.", "n-type limit: not settled, since the whole cell rearranged around interstitial O (2−) and O on Sr (4−), which might pin first. The structures that did settle put it at 0.92 eV or more, counted from the conduction-band bottom into the gap. With the Fermi level at that value, the Sr vacancy (2−) costs nothing. This is with chemical potentials, counted from the elements at 0 K, of −1.41 eV for Sr, −1.59 eV for Ca, −0.38 eV for B and −4.85 eV for O, in equilibrium with solid Ca₃(BO₃)₂ from the Materials Project, solid Sr₃(BO₃)₂ from the Materials Project, solid SrB₆ from the Materials Project and solid CaO from the Materials Project.", "In that growth, with the Fermi level at the conduction-band bottom, the formation energies, in the order in which the acceptors would pin it, are −1.83 eV for the Sr vacancy (2−) and 0.12 eV for the Ca vacancy (2−). For the B vacancy (3−), O on Sr (2−), O on Ca (2−), O on Ca (4−), O on B (−), O on B (3−), O on B (5−), Sr on O (2−), Sr on O (4−), B on O (−) and B on O (3−) there is only a rough estimate from PBEsol, by which each would pin the Fermi level later. Around the Sr vacancy (2−), its 9 nearest O (at first 2.71 Å away) move about 0.15 Å outwards, and its 3 nearest B (at first 3.11 Å away) move about 0.1 Å outwards.", "O on Sr (2+), O on Sr (+), O on Ca (2+), O on Ca (+), O on B (3+) and O on B (2+) are left out, since each doesn't hold that charge here, and takes electrons from the valence band or from distant atoms. Ca on O (2−) is left out, since it doesn't hold that charge here, and gives electrons to the conduction band or to distant atoms. Whether a defect holds a charge was tested only in PBEsol or r²SCAN, so a state that is left out might be held with the Fermi level between r²SCAN's band edge and HSE06's.", "The remaining notes are on the crystal's structure and ground state.", "Another structure of this formula, one from OQMD in space group C2/m, lies 27 meV per atom below the crystal."]}, "run_times": {"this_property": ["Our DFT code, r²SCAN single point (11 atoms, 108 k-points): 6 s on 4 vCPUs (AMD EPYC).", "Our DFT code, HSE06 single point with band energies (11 atoms, 50 k-points, bands at 1 k-point): 22 s on 16 vCPUs (AMD EPYC).", "Our DFT code, r²SCAN single point with band energies (11 atoms, 196 k-points, bands at 4 k-points): 11 s on 4 vCPUs (AMD EPYC).", "Our DFT code, r²SCAN DFPT Γ-point phonons, permittivity and Born charges with their ground state (11 atoms, 108 k-points, further k-points of its own for the field's response): 19 s on 16 vCPUs (AMD EPYC).", "pydefect, finite-size charge corrections, 64 runs: 2 to 4 s each on 4 vCPUs, summing to 2.8 min.", "Our DFT code, r²SCAN DFPT permittivity and Born charges with their ground state (11 atoms, 108 k-points, further k-points of its own for the field's response): 12 s on 16 vCPUs (Intel Xeon).", "Our DFT code, RPA@r²SCAN dielectric matrix at one q-point with its ground state (11 atoms, 4 k-points, 1,271 empty bands, 150 eV screening cutoff): 17 s on 16 vCPUs (Intel Xeon).", "Our DFT code, DD-RSH-CAM single point (11 atoms, 50 k-points): 20 s on 16 vCPUs (Intel Xeon).", "Our DFT code, DD-RSH-CAM's screened stand-in single point with band energies (11 atoms, 50 k-points, bands at 1 k-point): 12 s on 16 vCPUs (AMD EPYC).", "Its runs, timed or not, include those on the perfect crystal, and any on an element, but not those behind its hull of competing phases."]}}